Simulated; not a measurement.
{"formula": "SrTiN2", "space_group": "P4/nmm", "property": "point defect", "of": {"defect": "Ti vacancy"}, "method": {"name": "HSE06 supercell at one k-point, with the atoms held where r²SCAN left them after a search in PBEsol, and corrected for its size", "program": "VASP 6.6.1, with our DFT code for the band gap and the permittivities, and pydefect 0.10.1 for the correction", "known_error": "This sort of defect wasn't checked systematically, but donors' levels deeper than 0.1 eV were 0.3 eV from measured ones on average, and anion vacancies' 0.5 eV."}, "notes": ["Charges from +2 to −4 were calculated, in a supercell of 64 atoms whose images lie 10.9 Å apart. There, at one mean-value k-point, away from Γ, VASP relaxed 32 defect structures with PBEsol, and then, with r²SCAN, the best at each charge that the defect held. A relaxation stops, often at its first step in the second functional, once it is predicted to gain under 4 meV more in the first or 8 meV in the second, and that gain is counted. One that runs out of steps may have up to 50 meV left. The size correction (after Kumagai and Oba) uses a static permittivity of 19 to 28 by axis.", "Only the nearest neighbours are listed, so longer bonds may be left out.", "The remaining notes are on the crystal's structure and ground state.", "The gap in r²SCAN is typically 20 to 30% too narrow, by our tests."], "caution": "Some of these results are doubtful; see the notes after them.", "structure": {"origin_choice": 2, "cell": {"a": 3.879, "c": 7.706}, "sites": [["Sr", "2c", 0.25, 0.25, 0.3382], ["Ti", "2c", 0.25, 0.25, 0.9133], ["N", "2a", 0.75, 0.25, 0], ["N", "2c", 0.25, 0.25, 0.6765]], "relaxed_in": "r²SCAN", "starting_structure": "a calculated one from the Materials Project"}, "values": {"host_band_gap_eV": 1.96, "stable_charges": null, "transition_levels": [{"charges": "+2/+1", "above_valence_band_eV": null, "below_conduction_band_eV": null}, {"charges": "+1/-3", "above_valence_band_eV": null, "below_conduction_band_eV": null}, {"charges": "-3/-4", "above_valence_band_eV": 1.95, "below_conduction_band_eV": 0.0}]}, "ground_state": {"method": "r²SCAN", "program": "our DFT code", "energy_above_hull_meV_per_atom": 0, "magnetic_order": "none"}, "notes_on_the_results": {"notes": ["VASP then ran HSE06 on eight of the defect's structures and on the perfect cell, with the atoms held. Those are the states that were stable in r²SCAN or might become so, and the hybrid hasn't tested any other charge. The valence-band top is the perfect cell's highest level, moved by r²SCAN's step from its k-point to the true top, and the gap of 2.0 eV is HSE06's by our DFT code.", "As the Fermi level rises through the gap, the defect's charge seems to go from +2 to +1, then −3, then −4. (+2/+1) isn't settled, and came out 0.87 eV above the valence-band top and 1.09 eV below the conduction-band bottom. (+1/−3) isn't settled: at a charge of −2, a further hole may well be held like the one before it, but this method can't show by how much. Whatever that state's energy, the charges −1 and −3 cross 0.99 eV above the valence-band top and 0.97 eV below the conduction-band bottom. The charge of +1 may not be stable at all, since the state at a charge of −2 may lie lower. (−3/−4) lies 1.95 eV above the valence-band top and 0.00 eV below the conduction-band bottom.", "Counting from the valence-band top, the study from r²SCAN's energies, in the same gap, has (+2/+1) at 0.98 eV; (+1/−3) unsettled at 1.28 eV; (−3/−4) at 1.90 eV. That study's energy at a charge of +1 isn't plain r²SCAN's, whose self-interaction tends to spread a carrier. The trapped electron's energy is taken from its orbital, as calculated in the same structure without that carrier. Not all of that study's levels are settled.", "At a charge of −4, its 5 nearest N (at first 1.82 to 2.05 Å away) move by 0.2 to 0.5 Å outwards. At a charge of −3, with one unpaired electron and 85% of the atoms' spin on one N, its 5 nearest N (at first 1.82 to 2.05 Å away) move about 0.25 Å outwards. At a charge of +1, with one unpaired electron and 76% of the atoms' spin on two N, one N atom nearby moves 2.3 Å, into the empty site, and then has 1 N at 1.18 Å. At a charge of +2, one N atom nearby moves 2.4 Å, into the empty site, and then has 1 N at 1.15 Å.", "At a charge of +2, HSE06 leaves a force of 1.7 eV/Å, net of any in the perfect cell, on an atom, so that state might gain up to some tenths of an eV by relaxing. With self-interaction taken out, the study in r²SCAN traps an electron 0.98 eV from the conduction-band bottom, at a charge of +1. Methods can differ by half an eV or more on such a carrier, even on one structure.", "At a charge of −2 or above, the vacancy's holes can bond the anions around it in many ways. So further starting structures brought those anions together, or moved one towards the empty site. The most promising new structures, if any, were also relaxed in r²SCAN, and count where it finds them clearly lower. A still lower one isn't ruled out. That near the conduction-band bottom, and at so high a charge, (−3/−4) may not lie in the gap at all, given the error of the correction for the cell's size.", "These further numbers aren't settled. By HSE06's own states, at +2, +1, 0, −1, −2, −3 and −4, (−2/−3) lies 0.13 eV inside the valence band, and (+1/−3) lies 0.58 eV below the conduction-band bottom."]}, "run_times": {"this_property": ["Our DFT code, r²SCAN single point (8 atoms, 72 k-points): 4 s on 4 vCPUs (AMD EPYC).", "Our DFT code, HSE06 single point with band energies (8 atoms, 128 k-points, bands at 4 k-points): 36 s on 16 vCPUs (Intel Xeon).", "Our DFT code, r²SCAN single point with band energies (8 atoms, 216 k-points, bands at 4 k-points): 6 s on 4 vCPUs (Intel Xeon 6975P-C).", "Our DFT code, r²SCAN DFPT Γ-point phonons, permittivity and Born charges with their ground state (8 atoms, 192 k-points, further k-points of its own for the field's response): 53 s on 4 vCPUs (Intel Xeon 6975P-C).", "pydefect, finite-size charge corrections, 45 runs: 2 to 3 s each on 4 vCPUs, summing to 1.7 min.", "Its runs, timed or not, include those on the perfect crystal, and the semilocal search for the defect's structures."]}}